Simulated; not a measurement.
{"series": "Core levels after adsorption of Si(nPr)Cl3 on hydroxylated crystalline oxides", "what_changes": "the oxide", "about": "These values are gathered from the members' own records, and the series may have further members that aren't given here. A pair of members is compared in the methods that have both. The methods disagree on it if two put it in opposite orders, each by more than any stated margin, and it's otherwise too close to tell if one is within that margin. Signs are counted likewise. A percentage is null where the mean size is within the margin. Agreement between methods doesn't show that they're right.", "quantities": [{"quantity": "Si 2p3/2 binding energy from the clean face's vacuum level, in eV", "methods_and_checks": ["Plane-wave PAW DFT in VASP 6.6.1, as the difference of total energies with and without a core hole, corrected on a surface for the hole's periodic images. Each functional takes the same structure, which r²SCAN+rVV10 in our DFT code relaxed, mostly from a learned potential's proposal. Each element's binding energies are tied to one measured line, so the functionals' agreement on their size shows little, and it's their changes between members that test them. The runs have a frozen core, and on our test molecules r²SCAN's 2p shifts of Al, Si, P and S were on average 6 to 7% larger than all-electron PySCF's, by up to 0.6 eV, and some metals' were off by as large a share or more. A small shift whose initial- and final-state parts nearly cancel can be off by a larger one. A member with unlike atoms of an element gives the sort that its note names. Unless the quantity names an element, that atom can be of another element from one member to the next, as the one that binds comes first. Outside metals each face has its own zero, its vacuum level, so a change of binding energy between faces includes that of their potentials, and spectra wouldn't show it as it stands. Members can differ in their site and coverage, and their own records have the known errors."], "members": [{"member": "hydroxylated anatase TiO₂(001), with 4.7 terminal OH per nm²", "note": "2p3/2 of Si in Si(nPr)Cl3, bonded to C and 3 Cl, and to O of the surface; its sort is unchecked against measurements", "r²SCAN": 107.86, "HSE06": 108.03, "PBEsol": 107.64}, {"member": "hydroxylated monoclinic ZrO₂(-111), with 4.5 bridging OH per nm²", "note": "2p3/2 of Si in Si(nPr)Cl3, bonded to C and 2 Cl, and to 2 O of the surface; its own record has a doubt; its sort is unchecked against measurements", "r²SCAN": 107.04, "HSE06": 107.18, "PBEsol": 106.87}, {"member": "hydroxylated monoclinic HfO₂(-111), with 2.3 terminal OH and 2.3 bridging OH per nm²", "note": "2p3/2 of Si in Si(nPr)Cl3, bonded to C and 3 Cl, and to O of the surface; its sort is unchecked against measurements", "r²SCAN": 107.99, "HSE06": 108.12, "PBEsol": 107.79}], "agreement": {"margin": 0.1, "all methods": {"on_each_member's_sign": {"agree": 3, "disagree": 0}, "on_each_pair's_order": {"agree": 2, "disagree": 0, "too_close_to_tell": 1}}, "HSE06 against r²SCAN": {"on_each_member's_sign": {"agree": 3, "disagree": 0}, "on_each_pair's_order": {"agree": 2, "disagree": 0, "too_close_to_tell": 1}, "mean_difference": 0.147, "mean_absolute_difference_as_percent_of_the_mean_size": 0.1, "mean_absolute_difference_in_changes_between_members_as_percent_of_their_mean_size": 4.2}, "PBEsol against r²SCAN": {"on_each_member's_sign": {"agree": 3, "disagree": 0}, "on_each_pair's_order": {"agree": 3, "disagree": 0}, "mean_difference": -0.197, "mean_absolute_difference_as_percent_of_the_mean_size": 0.2, "mean_absolute_difference_in_changes_between_members_as_percent_of_their_mean_size": 5.3}}}, {"quantity": "shift from free Si(nPr)Cl3's Si bonded to C and 3 Cl, in eV", "methods_and_checks": ["Plane-wave PAW DFT in VASP 6.6.1, as the difference of total energies with and without a core hole, corrected on a surface for the hole's periodic images. Each functional takes the same structure, which r²SCAN+rVV10 in our DFT code relaxed, mostly from a learned potential's proposal. Each element's binding energies are tied to one measured line, so the functionals' agreement on their size shows little, and it's their changes between members that test them. The runs have a frozen core, and on our test molecules r²SCAN's 2p shifts of Al, Si, P and S were on average 6 to 7% larger than all-electron PySCF's, by up to 0.6 eV, and some metals' were off by as large a share or more. A small shift whose initial- and final-state parts nearly cancel can be off by a larger one. A member with unlike atoms of an element gives the sort that its note names. Unless the quantity names an element, that atom can be of another element from one member to the next, as the one that binds comes first. Outside metals each face has its own zero, its vacuum level, so a change of binding energy between faces includes that of their potentials, and spectra wouldn't show it as it stands. Members can differ in their site and coverage, and their own records have the known errors."], "members": [{"member": "hydroxylated anatase TiO₂(001), with 4.7 terminal OH per nm²", "note": "2p3/2 of Si in Si(nPr)Cl3, bonded to C and 3 Cl, and to O of the surface; counted from free Si(nPr)Cl3's Si bonded to C and 3 Cl; its sort is unchecked against measurements", "r²SCAN": -1.04, "HSE06": -0.95, "PBEsol": -1.12}, {"member": "hydroxylated monoclinic ZrO₂(-111), with 4.5 bridging OH per nm²", "note": "2p3/2 of Si in Si(nPr)Cl3, bonded to C and 2 Cl, and to 2 O of the surface; counted from free Si(nPr)Cl3's Si bonded to C and 3 Cl; its own record has a doubt; its sort is unchecked against measurements", "r²SCAN": -1.86, "HSE06": -1.8, "PBEsol": -1.89}, {"member": "hydroxylated monoclinic HfO₂(-111), with 2.3 terminal OH and 2.3 bridging OH per nm²", "note": "2p3/2 of Si in Si(nPr)Cl3, bonded to C and 3 Cl, and to O of the surface; counted from free Si(nPr)Cl3's Si bonded to C and 3 Cl; its sort is unchecked against measurements", "r²SCAN": -0.91, "HSE06": -0.86, "PBEsol": -0.97}], "agreement": {"margin": 0.1, "all methods": {"on_each_member's_sign": {"agree": 3, "disagree": 0}, "on_each_pair's_order": {"agree": 2, "disagree": 0, "too_close_to_tell": 1}}, "HSE06 against r²SCAN": {"on_each_member's_sign": {"agree": 3, "disagree": 0}, "on_each_pair's_order": {"agree": 2, "disagree": 0, "too_close_to_tell": 1}, "mean_difference": 0.0667, "mean_absolute_difference_as_percent_of_the_mean_size": 5.2, "mean_absolute_difference_in_changes_between_members_as_percent_of_their_mean_size": 4.2}, "PBEsol against r²SCAN": {"on_each_member's_sign": {"agree": 3, "disagree": 0}, "on_each_pair's_order": {"agree": 3, "disagree": 0}, "mean_difference": -0.0567, "mean_absolute_difference_as_percent_of_the_mean_size": 4.5, "mean_absolute_difference_in_changes_between_members_as_percent_of_their_mean_size": 5.3}}}, {"quantity": "Cl 2p3/2 binding energy from the clean face's vacuum level, in eV", "methods_and_checks": ["Plane-wave PAW DFT in VASP 6.6.1, as the difference of total energies with and without a core hole, corrected on a surface for the hole's periodic images. Each functional takes the same structure, which r²SCAN+rVV10 in our DFT code relaxed, mostly from a learned potential's proposal. Each element's binding energies are tied to one measured line, so the functionals' agreement on their size shows little, and it's their changes between members that test them. The runs have a frozen core, and on our test molecules r²SCAN's 2p shifts of Al, Si, P and S were on average 6 to 7% larger than all-electron PySCF's, by up to 0.6 eV, and some metals' were off by as large a share or more. A small shift whose initial- and final-state parts nearly cancel can be off by a larger one. A member with unlike atoms of an element gives the sort that its note names. Unless the quantity names an element, that atom can be of another element from one member to the next, as the one that binds comes first. Outside metals each face has its own zero, its vacuum level, so a change of binding energy between faces includes that of their potentials, and spectra wouldn't show it as it stands. Members can differ in their site and coverage, and their own records have the known errors."], "members": [{"member": "hydroxylated anatase TiO₂(001), with 4.7 terminal OH per nm²", "note": "2p3/2 of Cl in Si(nPr)Cl3, bonded to Si, and to Ti of the surface; its sort is unchecked against measurements", "r²SCAN": 204.44, "HSE06": 204.51, "PBEsol": 204.43}, {"member": "hydroxylated monoclinic ZrO₂(-111), with 4.5 bridging OH per nm²", "note": "2p3/2 of Cl in Si(nPr)Cl3, bonded to Zr of the surface; its own record has a doubt; its sort is unchecked against measurements", "r²SCAN": 203.17, "HSE06": 203.17, "PBEsol": 203.21}, {"member": "hydroxylated monoclinic HfO₂(-111), with 2.3 terminal OH and 2.3 bridging OH per nm²", "note": "2p3/2 of Cl in Si(nPr)Cl3, bonded to Si, and to Hf of the surface; the mean of 1 at 203.91 and 1 at 204.91 in r²SCAN; its sort is unchecked against measurements", "r²SCAN": 204.41, "HSE06": 204.42, "PBEsol": 204.38}], "agreement": {"margin": 0.1, "all methods": {"on_each_member's_sign": {"agree": 3, "disagree": 0}, "on_each_pair's_order": {"agree": 2, "disagree": 0, "too_close_to_tell": 1}}, "HSE06 against r²SCAN": {"on_each_member's_sign": {"agree": 3, "disagree": 0}, "on_each_pair's_order": {"agree": 2, "disagree": 0, "too_close_to_tell": 1}, "mean_difference": 0.0267, "mean_absolute_difference_as_percent_of_the_mean_size": 0.0, "mean_absolute_difference_in_changes_between_members_as_percent_of_their_mean_size": 5.5}, "PBEsol against r²SCAN": {"on_each_member's_sign": {"agree": 3, "disagree": 0}, "on_each_pair's_order": {"agree": 2, "disagree": 0, "too_close_to_tell": 1}, "mean_difference": 0.0, "mean_absolute_difference_as_percent_of_the_mean_size": 0.0, "mean_absolute_difference_in_changes_between_members_as_percent_of_their_mean_size": 5.5}}}, {"quantity": "shift from free Si(nPr)Cl3's Cl bonded to Si, in eV", "methods_and_checks": ["Plane-wave PAW DFT in VASP 6.6.1, as the difference of total energies with and without a core hole, corrected on a surface for the hole's periodic images. Each functional takes the same structure, which r²SCAN+rVV10 in our DFT code relaxed, mostly from a learned potential's proposal. Each element's binding energies are tied to one measured line, so the functionals' agreement on their size shows little, and it's their changes between members that test them. The runs have a frozen core, and on our test molecules r²SCAN's 2p shifts of Al, Si, P and S were on average 6 to 7% larger than all-electron PySCF's, by up to 0.6 eV, and some metals' were off by as large a share or more. A small shift whose initial- and final-state parts nearly cancel can be off by a larger one. A member with unlike atoms of an element gives the sort that its note names. Unless the quantity names an element, that atom can be of another element from one member to the next, as the one that binds comes first. Outside metals each face has its own zero, its vacuum level, so a change of binding energy between faces includes that of their potentials, and spectra wouldn't show it as it stands. Members can differ in their site and coverage, and their own records have the known errors."], "members": [{"member": "hydroxylated anatase TiO₂(001), with 4.7 terminal OH per nm²", "note": "2p3/2 of Cl in Si(nPr)Cl3, bonded to Si, and to Ti of the surface; counted from free Si(nPr)Cl3's Cl bonded to Si; its sort is unchecked against measurements", "r²SCAN": -1.71, "HSE06": -1.64, "PBEsol": -1.7}, {"member": "hydroxylated monoclinic ZrO₂(-111), with 4.5 bridging OH per nm²", "note": "2p3/2 of Cl in Si(nPr)Cl3, bonded to Zr of the surface; counted from free Si(nPr)Cl3's Cl bonded to Si; its own record has a doubt; its sort is unchecked against measurements", "r²SCAN": -2.98, "HSE06": -2.97, "PBEsol": -2.92}, {"member": "hydroxylated monoclinic HfO₂(-111), with 2.3 terminal OH and 2.3 bridging OH per nm²", "note": "2p3/2 of Cl in Si(nPr)Cl3, bonded to Si, and to Hf of the surface; the mean of 1 at -2.24 and 1 at -1.24 in r²SCAN; counted from free Si(nPr)Cl3's Cl bonded to Si; its sort is unchecked against measurements", "r²SCAN": -1.74, "HSE06": -1.73, "PBEsol": -1.75}], "agreement": {"margin": 0.1, "all methods": {"on_each_member's_sign": {"agree": 3, "disagree": 0}, "on_each_pair's_order": {"agree": 2, "disagree": 0, "too_close_to_tell": 1}}, "HSE06 against r²SCAN": {"on_each_member's_sign": {"agree": 3, "disagree": 0}, "on_each_pair's_order": {"agree": 2, "disagree": 0, "too_close_to_tell": 1}, "mean_difference": 0.03, "mean_absolute_difference_as_percent_of_the_mean_size": 1.4, "mean_absolute_difference_in_changes_between_members_as_percent_of_their_mean_size": 4.7}, "PBEsol against r²SCAN": {"on_each_member's_sign": {"agree": 3, "disagree": 0}, "on_each_pair's_order": {"agree": 2, "disagree": 0, "too_close_to_tell": 1}, "mean_difference": 0.02, "mean_absolute_difference_as_percent_of_the_mean_size": 1.2, "mean_absolute_difference_in_changes_between_members_as_percent_of_their_mean_size": 5.5}}}, {"quantity": "C 1s binding energy from the clean face's vacuum level, in eV", "methods_and_checks": ["Plane-wave PAW DFT in VASP 6.6.1, as the difference of total energies with and without a core hole, corrected on a surface for the hole's periodic images. Each functional takes the same structure, which r²SCAN+rVV10 in our DFT code relaxed, mostly from a learned potential's proposal. Each element's binding energies are tied to one measured line, so the functionals' agreement on their size shows little, and it's their changes between members that test them. The runs have a frozen core, and on our test molecules r²SCAN's 2p shifts of Al, Si, P and S were on average 6 to 7% larger than all-electron PySCF's, by up to 0.6 eV, and some metals' were off by as large a share or more. A small shift whose initial- and final-state parts nearly cancel can be off by a larger one. A member with unlike atoms of an element gives the sort that its note names. Unless the quantity names an element, that atom can be of another element from one member to the next, as the one that binds comes first. Outside metals each face has its own zero, its vacuum level, so a change of binding energy between faces includes that of their potentials, and spectra wouldn't show it as it stands. Members can differ in their site and coverage, and their own records have the known errors."], "members": [{"member": "hydroxylated anatase TiO₂(001), with 4.7 terminal OH per nm²", "note": "1s of C in Si(nPr)Cl3, bonded to 2 H, C and Si; its sort is unchecked against measurements", "r²SCAN": 289.47, "HSE06": 289.59, "PBEsol": 289.51}, {"member": "hydroxylated monoclinic ZrO₂(-111), with 4.5 bridging OH per nm²", "note": "1s of C in Si(nPr)Cl3, bonded to 2 H, C and Si; its own record has a doubt; its sort is unchecked against measurements", "r²SCAN": 288.26, "HSE06": 288.33, "PBEsol": 288.39}, {"member": "hydroxylated monoclinic HfO₂(-111), with 2.3 terminal OH and 2.3 bridging OH per nm²", "note": "1s of C in Si(nPr)Cl3, bonded to 2 H, C and Si; its sort is unchecked against measurements", "r²SCAN": 289.33, "HSE06": 289.4, "PBEsol": 289.4}], "agreement": {"margin": 0.1, "all methods": {"on_each_member's_sign": {"agree": 3, "disagree": 0}, "on_each_pair's_order": {"agree": 3, "disagree": 0}}, "HSE06 against r²SCAN": {"on_each_member's_sign": {"agree": 3, "disagree": 0}, "on_each_pair's_order": {"agree": 3, "disagree": 0}, "mean_difference": 0.0867, "mean_absolute_difference_as_percent_of_the_mean_size": 0.0, "mean_absolute_difference_in_changes_between_members_as_percent_of_their_mean_size": 4.1}, "PBEsol against r²SCAN": {"on_each_member's_sign": {"agree": 3, "disagree": 0}, "on_each_pair's_order": {"agree": 3, "disagree": 0}, "mean_difference": 0.08, "mean_absolute_difference_as_percent_of_the_mean_size": 0.0, "mean_absolute_difference_in_changes_between_members_as_percent_of_their_mean_size": 7.4}}}, {"quantity": "shift from free Si(nPr)Cl3's C bonded to 2 H, C and Si, in eV", "methods_and_checks": ["Plane-wave PAW DFT in VASP 6.6.1, as the difference of total energies with and without a core hole, corrected on a surface for the hole's periodic images. Each functional takes the same structure, which r²SCAN+rVV10 in our DFT code relaxed, mostly from a learned potential's proposal. Each element's binding energies are tied to one measured line, so the functionals' agreement on their size shows little, and it's their changes between members that test them. The runs have a frozen core, and on our test molecules r²SCAN's 2p shifts of Al, Si, P and S were on average 6 to 7% larger than all-electron PySCF's, by up to 0.6 eV, and some metals' were off by as large a share or more. A small shift whose initial- and final-state parts nearly cancel can be off by a larger one. A member with unlike atoms of an element gives the sort that its note names. Unless the quantity names an element, that atom can be of another element from one member to the next, as the one that binds comes first. Outside metals each face has its own zero, its vacuum level, so a change of binding energy between faces includes that of their potentials, and spectra wouldn't show it as it stands. Members can differ in their site and coverage, and their own records have the known errors."], "members": [{"member": "hydroxylated anatase TiO₂(001), with 4.7 terminal OH per nm²", "note": "1s of C in Si(nPr)Cl3, bonded to 2 H, C and Si; counted from free Si(nPr)Cl3's C bonded to 2 H, C and Si; its sort is unchecked against measurements", "r²SCAN": -1.14, "HSE06": -1.08, "PBEsol": -1.19}, {"member": "hydroxylated monoclinic ZrO₂(-111), with 4.5 bridging OH per nm²", "note": "1s of C in Si(nPr)Cl3, bonded to 2 H, C and Si; counted from free Si(nPr)Cl3's C bonded to 2 H, C and Si; its own record has a doubt; its sort is unchecked against measurements", "r²SCAN": -2.34, "HSE06": -2.33, "PBEsol": -2.31}, {"member": "hydroxylated monoclinic HfO₂(-111), with 2.3 terminal OH and 2.3 bridging OH per nm²", "note": "1s of C in Si(nPr)Cl3, bonded to 2 H, C and Si; counted from free Si(nPr)Cl3's C bonded to 2 H, C and Si; its sort is unchecked against measurements", "r²SCAN": -1.28, "HSE06": -1.26, "PBEsol": -1.29}], "agreement": {"margin": 0.1, "all methods": {"on_each_member's_sign": {"agree": 3, "disagree": 0}, "on_each_pair's_order": {"agree": 2, "disagree": 0, "too_close_to_tell": 1}}, "HSE06 against r²SCAN": {"on_each_member's_sign": {"agree": 3, "disagree": 0}, "on_each_pair's_order": {"agree": 3, "disagree": 0}, "mean_difference": 0.03, "mean_absolute_difference_as_percent_of_the_mean_size": 1.9, "mean_absolute_difference_in_changes_between_members_as_percent_of_their_mean_size": 4.2}, "PBEsol against r²SCAN": {"on_each_member's_sign": {"agree": 3, "disagree": 0}, "on_each_pair's_order": {"agree": 2, "disagree": 0, "too_close_to_tell": 1}, "mean_difference": -0.01, "mean_absolute_difference_as_percent_of_the_mean_size": 1.9, "mean_absolute_difference_in_changes_between_members_as_percent_of_their_mean_size": 6.7}}}, {"quantity": "shift from free Si(nPr)Cl3's C bonded to 2 H and 2 C, in eV", "methods_and_checks": ["Plane-wave PAW DFT in VASP 6.6.1, as the difference of total energies with and without a core hole, corrected on a surface for the hole's periodic images. Each functional takes the same structure, which r²SCAN+rVV10 in our DFT code relaxed, mostly from a learned potential's proposal. Each element's binding energies are tied to one measured line, so the functionals' agreement on their size shows little, and it's their changes between members that test them. The runs have a frozen core, and on our test molecules r²SCAN's 2p shifts of Al, Si, P and S were on average 6 to 7% larger than all-electron PySCF's, by up to 0.6 eV, and some metals' were off by as large a share or more. A small shift whose initial- and final-state parts nearly cancel can be off by a larger one. A member with unlike atoms of an element gives the sort that its note names. Unless the quantity names an element, that atom can be of another element from one member to the next, as the one that binds comes first. Outside metals each face has its own zero, its vacuum level, so a change of binding energy between faces includes that of their potentials, and spectra wouldn't show it as it stands. Members can differ in their site and coverage, and their own records have the known errors."], "members": [{"member": "hydroxylated anatase TiO₂(001), with 4.7 terminal OH per nm²", "note": "1s of C in Si(nPr)Cl3, bonded to 2 H and 2 C; counted from free Si(nPr)Cl3's C bonded to 2 H and 2 C; its sort is unchecked against measurements", "r²SCAN": -1.11, "HSE06": -1.05, "PBEsol": -1.16}, {"member": "hydroxylated monoclinic ZrO₂(-111), with 4.5 bridging OH per nm²", "note": "1s of C in Si(nPr)Cl3, bonded to 2 H and 2 C; counted from free Si(nPr)Cl3's C bonded to 2 H and 2 C; its own record has a doubt; its sort is unchecked against measurements", "r²SCAN": -1.81, "HSE06": -1.8, "PBEsol": -1.79}, {"member": "hydroxylated monoclinic HfO₂(-111), with 2.3 terminal OH and 2.3 bridging OH per nm²", "note": "1s of C in Si(nPr)Cl3, bonded to 2 H and 2 C; counted from free Si(nPr)Cl3's C bonded to 2 H and 2 C; its sort is unchecked against measurements", "r²SCAN": -0.99, "HSE06": -0.98, "PBEsol": -1.02}], "agreement": {"margin": 0.1, "all methods": {"on_each_member's_sign": {"agree": 3, "disagree": 0}, "on_each_pair's_order": {"agree": 2, "disagree": 0, "too_close_to_tell": 1}}, "HSE06 against r²SCAN": {"on_each_member's_sign": {"agree": 3, "disagree": 0}, "on_each_pair's_order": {"agree": 2, "disagree": 0, "too_close_to_tell": 1}, "mean_difference": 0.0267, "mean_absolute_difference_as_percent_of_the_mean_size": 2.0, "mean_absolute_difference_in_changes_between_members_as_percent_of_their_mean_size": 6.1}, "PBEsol against r²SCAN": {"on_each_member's_sign": {"agree": 3, "disagree": 0}, "on_each_pair's_order": {"agree": 3, "disagree": 0}, "mean_difference": -0.02, "mean_absolute_difference_as_percent_of_the_mean_size": 2.6, "mean_absolute_difference_in_changes_between_members_as_percent_of_their_mean_size": 8.5}}}, {"quantity": "shift from free Si(nPr)Cl3's C bonded to 3 H and C, in eV", "methods_and_checks": ["Plane-wave PAW DFT in VASP 6.6.1, as the difference of total energies with and without a core hole, corrected on a surface for the hole's periodic images. Each functional takes the same structure, which r²SCAN+rVV10 in our DFT code relaxed, mostly from a learned potential's proposal. Each element's binding energies are tied to one measured line, so the functionals' agreement on their size shows little, and it's their changes between members that test them. The runs have a frozen core, and on our test molecules r²SCAN's 2p shifts of Al, Si, P and S were on average 6 to 7% larger than all-electron PySCF's, by up to 0.6 eV, and some metals' were off by as large a share or more. A small shift whose initial- and final-state parts nearly cancel can be off by a larger one. A member with unlike atoms of an element gives the sort that its note names. Unless the quantity names an element, that atom can be of another element from one member to the next, as the one that binds comes first. Outside metals each face has its own zero, its vacuum level, so a change of binding energy between faces includes that of their potentials, and spectra wouldn't show it as it stands. Members can differ in their site and coverage, and their own records have the known errors."], "members": [{"member": "hydroxylated anatase TiO₂(001), with 4.7 terminal OH per nm²", "note": "1s of C in Si(nPr)Cl3, bonded to 3 H and C; counted from free Si(nPr)Cl3's C bonded to 3 H and C; its sort is unchecked against measurements", "r²SCAN": -1.0, "HSE06": -0.95, "PBEsol": -1.05}, {"member": "hydroxylated monoclinic ZrO₂(-111), with 4.5 bridging OH per nm²", "note": "1s of C in Si(nPr)Cl3, bonded to 3 H and C; counted from free Si(nPr)Cl3's C bonded to 3 H and C; its own record has a doubt; its sort is unchecked against measurements", "r²SCAN": -1.5, "HSE06": -1.49, "PBEsol": -1.48}, {"member": "hydroxylated monoclinic HfO₂(-111), with 2.3 terminal OH and 2.3 bridging OH per nm²", "note": "1s of C in Si(nPr)Cl3, bonded to 3 H and C; counted from free Si(nPr)Cl3's C bonded to 3 H and C; its sort is unchecked against measurements", "r²SCAN": -0.86, "HSE06": -0.85, "PBEsol": -0.89}], "agreement": {"margin": 0.1, "all methods": {"on_each_member's_sign": {"agree": 3, "disagree": 0}, "on_each_pair's_order": {"agree": 2, "disagree": 0, "too_close_to_tell": 1}}, "HSE06 against r²SCAN": {"on_each_member's_sign": {"agree": 3, "disagree": 0}, "on_each_pair's_order": {"agree": 2, "disagree": 0, "too_close_to_tell": 1}, "mean_difference": 0.0233, "mean_absolute_difference_as_percent_of_the_mean_size": 2.1, "mean_absolute_difference_in_changes_between_members_as_percent_of_their_mean_size": 6.3}, "PBEsol against r²SCAN": {"on_each_member's_sign": {"agree": 3, "disagree": 0}, "on_each_pair's_order": {"agree": 3, "disagree": 0}, "mean_difference": -0.02, "mean_absolute_difference_as_percent_of_the_mean_size": 3.0, "mean_absolute_difference_in_changes_between_members_as_percent_of_their_mean_size": 10.9}}}, {"quantity": "shift from the substrate's own line, of a surface atom that the species has changed, in eV", "methods_and_checks": ["Plane-wave PAW DFT in VASP 6.6.1, as the difference of total energies with and without a core hole, corrected on a surface for the hole's periodic images. Each functional takes the same structure, which r²SCAN+rVV10 in our DFT code relaxed, mostly from a learned potential's proposal. Each element's binding energies are tied to one measured line, so the functionals' agreement on their size shows little, and it's their changes between members that test them. The runs have a frozen core, and on our test molecules r²SCAN's 2p shifts of Al, Si, P and S were on average 6 to 7% larger than all-electron PySCF's, by up to 0.6 eV, and some metals' were off by as large a share or more. A small shift whose initial- and final-state parts nearly cancel can be off by a larger one. A member with unlike atoms of an element gives the sort that its note names. Unless the quantity names an element, that atom can be of another element from one member to the next, as the one that binds comes first. Outside metals each face has its own zero, its vacuum level, so a change of binding energy between faces includes that of their potentials, and spectra wouldn't show it as it stands. Members can differ in their site and coverage, and their own records have the known errors."], "members": [{"member": "hydroxylated anatase TiO₂(001), with 4.7 terminal OH per nm²", "note": "2p3/2 of surface Ti bonded to 5 O, and to Cl of the species; its sort is unchecked against measurements", "r²SCAN": -0.06, "HSE06": -0.11, "PBEsol": -0.06}, {"member": "hydroxylated monoclinic ZrO₂(-111), with 4.5 bridging OH per nm²", "note": "3d5/2 of surface Zr bonded to 6 O, and to Cl of the species; its own record has a doubt; its sort is unchecked against measurements", "r²SCAN": 0.21, "HSE06": 0.23, "PBEsol": 0.19}, {"member": "hydroxylated monoclinic HfO₂(-111), with 2.3 terminal OH and 2.3 bridging OH per nm²", "note": "4f7/2 of surface Hf bonded to 6 O, and to Cl of the species; its sort is unchecked against measurements", "r²SCAN": 0.06, "HSE06": 0.07, "PBEsol": 0.04}], "agreement": {"margin": 0.1, "all methods": {"on_each_member's_sign": {"agree": 1, "disagree": 0, "too_close_to_tell": 2}, "on_each_pair's_order": {"agree": 2, "disagree": 0, "too_close_to_tell": 1}}, "HSE06 against r²SCAN": {"on_each_member's_sign": {"agree": 1, "disagree": 0, "too_close_to_tell": 2}, "on_each_pair's_order": {"agree": 3, "disagree": 0}, "mean_difference": -0.00667, "mean_absolute_difference_as_percent_of_the_mean_size": 24.2, "mean_absolute_difference_in_changes_between_members_as_percent_of_their_mean_size": 25.9}, "PBEsol against r²SCAN": {"on_each_member's_sign": {"agree": 1, "disagree": 0, "too_close_to_tell": 2}, "on_each_pair's_order": {"agree": 2, "disagree": 0, "too_close_to_tell": 1}, "mean_difference": -0.0133, "mean_absolute_difference_as_percent_of_the_mean_size": 12.1, "mean_absolute_difference_in_changes_between_members_as_percent_of_their_mean_size": 7.4}}}]}